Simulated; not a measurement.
{"formula": "ScVAu4", "space_group": "P4/mmm", "property": "orbital make-up of the electronic states", "method": {"name": "r²SCAN, with Löwdin's projections of the states", "program": "our DFT code", "known_error": "In our tests on 61 crystals, our DFT code and VASP agreed within 0.05 eV on a centre and 1 point on a share nine times in ten, but another choice of orbitals often changes a share by 10 to 60% of itself, and typically moves a centre by 0.1 eV, or by 0.3 for an early metal's d and 0.7 for a metal's p."}, "notes": ["Our DFT code projects the states on free atoms' orbitals, made orthogonal by Löwdin's method, and our own script averages over energy, so counts and shares are approximate.", "A shell's centre is the mean energy of the middle 80% of its filled states, over all its element's atoms, and its marks are the means around their 10% and 90% points. Its count includes its share of the bonds, so a formally empty shell has one too.", "Energies are from the Fermi level, and states are counted down to −12 eV, or −17 for Sc 3d and V 3d. A shell may have gaps between its marks, so its centre is a mean and needn't be a level. Weight in a distant band can pull a mark far out, and the centre too.", "Densities of states are of both spins, and are converged to about 5%, except beside narrow peaks and in dips. Those at the Fermi level are averaged over about 0.1 eV, so beside a steep edge they take in its tail.", "The d shell of Sc is wide enough to take in part of the neighbours' states, so its weight in the filled states and at the Fermi level can be too high.", "These states are calculated without spin–orbit coupling, which would split Au 5d.", "The remaining notes are on the crystal's structure and ground state.", "r²SCAN can give a metal moments that are too large, or that the real one lacks, and can choose the wrong order."], "caution": "Some of these results are doubtful; see the notes after them.", "structure": {"cell": {"a": 3.486, "c": 8.632}, "sites": [["Sc", "1a", 0, 0, 0], ["V", "1d", 0.5, 0.5, 0.5], ["Au", "2g", 0, 0, 0.3404], ["Au", "2h", 0.5, 0.5, 0.1685]], "relaxed_in": "r²SCAN", "starting_structure": "a calculated one from the Open Quantum Materials Database"}, "values": {"filled_shells": {"Sc 3d": {"electrons_per_atom": 1.9, "centre_eV": -2.83, "lower_mark_eV": -6.4, "upper_mark_eV": -0.5}, "V 3d": {"electrons_per_atom": 3.9, "centre_eV": -1.44, "lower_mark_eV": -5.1, "upper_mark_eV": -0.4}, "Au 5d": {"electrons_per_atom": 9.6, "centre_eV": -4.96, "lower_mark_eV": -6.5, "upper_mark_eV": -3.3}}, "states_at_the_fermi_level_per_eV_per_atom": 0.23, "mean_states_per_eV_per_atom_in_ranges_from_the_fermi_level": {"−1.5 to 0 eV": 0.56, "−0.3 to 0 eV": 0.33, "0 to 0.3 eV": 0.22, "0 to 1.5 eV": 0.57}, "shares_at_the_fermi_level_percent": {"V 3d": 33, "Sc 3d": 18, "Au 5d": 6, "the rest": 43}, "states_at_the_fermi_level_per_eV_per_atom_of_its_element": {"Sc 3d": 0.26, "V 3d": 0.46, "Au 5d": 0.022}}, "ground_state": {"method": "r²SCAN", "program": "our DFT code", "energy_above_hull_meV_per_atom": 2, "magnetic_order": "antiferromagnetic"}, "notes_on_the_results": {"notes": ["Within 1.5 eV of the Fermi level the density of states, per eV and atom and averaged over about 0.1 eV, is highest (0.88) at −0.95 eV. It stays above half of that from −1.23 to −0.23 eV. Within 1.5 eV of the Fermi level it is lowest (0.21) at +0.10 eV.", "The rest of the states lies in shells that aren't named, such as most elements' outer s, or in no orbital, as between the atoms. At the Fermi level it is so large that the named shells are a poor description. Most metals' empty p shells aren't projected on, so their neighbours' counts and shares take in part of that weight.", "The remaining notes are on the crystal's structure and ground state.", "In its magnetic order, a distortion strains the crystal by up to 1.7%, which is averaged out in the structure that is given."]}, "run_times": {"this_property": ["Our DFT code, r²SCAN single point with density of states (12 atoms, 360 k-points, 2,299-point k-mesh for the density of states, spin-polarised): 64 s on 16 vCPUs (AMD EPYC)."]}}